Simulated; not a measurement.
{"fragment": "SiH3I", "formula": "SiH3I", "face": "δ-Ni₂Si(100)", "about": "Part of a network of reactions for the thermal atomic layer deposition of Ni2Si on itself. The slab was cut from the crystal at rev-vdW-DF2's lattice (a = 5.016, b = 3.715, c = 7.040 Å), and is 6.9 Å thick, with its lowest 44% of atoms held and Ni outermost. In rev-vdW-DF2 it had the lowest surface energy, by only 1 to 3%, of 57 endings of 9 low-index faces that aren't polar, each in its smallest cell, at chemical potentials midway between those of the film's equilibria with its two neighbouring solids. In rev-vdW-DF2's tests of this slab with Cl, CO and an adatom, a finer k-mesh than the energies' moved an energy of adsorption by up to 0.007 eV (0.5%), a wider cell (where the site was the same) by 0.009 eV (0.7%), and more held layers by 0.07 eV (5.0%), where the percentages are of those energies' mean size. The film is taken to be this form of the crystal, though it may grow in another, or be amorphous.", "method": "Plane-wave PAW DFT. rev-vdW-DF2 made the structures and vibrations, from starts that learned potentials proposed, and r²SCAN+rVV10, optB88-vdW and RPBE are single points on those structures. optB88-vdW is close kin to rev-vdW-DF2, so their agreement shows little, and RPBE has no dispersion, so it binds large fragments too weakly. A star marks what is adsorbed. Each fragment is alone in its cell on a clean face, where a film that grows is crowded and rough. Energies are electronic, with no zero-point energy unless they say so. The slab is Ni48Si24, with its lowest 32 atoms held, in a cell of 1.05 nm² by 22.5 Å, with a dipole correction. Its k-mesh is 2×2 shifted for structures and 3×3 for energies, which are extrapolated from a Gaussian smearing of 0.2 eV. Each energy had a search for lower electronic states. rev-vdW-DF2's also tested for a magnet, and the other methods have spin only where it found one. Free molecules and solids were relaxed in rev-vdW-DF2 too, in cells and meshes of their own, and each method has one cutoff for them and the slab. Atoms count as bonded within 1.22 times the sum of their covalent radii plus 0.1 Å, and hollows of different stacking aren't told apart. Wavenumbers are with the slab held still, so by the reduced mass the stretch of a bond to one of its atoms is too low, by up to about half where that atom is much the lighter.", "search": "The learned potential PET-MAD relaxed 40 starts, which were made by bringing the free molecule down onto the face, and as that could put its centre on the slab, 24 more that were docked. It then tried 16 changes to the lowest. Another learned potential relaxed 96 more starts. DFT relaxed 5 of the proposed structures.", "known_errors": ["Against 9 binding energies of H, O and small molecules on Ru, Rh and Ir, derived from measurements, the mean absolute error was 0.33 eV (29% of the mean size) in rev-vdW-DF2, 0.49 (43%) in r²SCAN+rVV10, 0.33 (29%) in optB88-vdW and 0.29 (25%) in RPBE. In rev-vdW-DF2, all of them were too strong. RPBE's error is mostly that of NH₃ and two alkanes, which it binds too weakly or not at all. In rev-vdW-DF2, 7 differences between them of over 0.2 eV (0.61 on average) were 25% off, and 100% had the right sign. So rev-vdW-DF2 missed our pass mark (0.2 eV and 25%, with differences under 50% off and 85% right in sign). Trends between faces are barely tested. No measured case had a halogen, a precursor or a large ligand, or was on Mo or a compound.", "A random 75 early fragments were searched again, about three times as hard and from another seed. In rev-vdW-DF2 that found a state over 0.1 eV lower (3% of a mean formation energy) in 6 of them, by at most 0.8 eV. The larger ones among them had had about 50 to 65 starts on PET-MAD, where later ones have 112."], "first_starts_that_became_something_else_on_PET-MAD": {"SiH2I* + H*": 12, "SiH3* + I*": 1, "SiH2* + H* + I*": 1}, "adsorption_energy_eV": {"reaction": "SiH3I(g) → SiH3I*", "rev-vdW-DF2": -2.31, "r²SCAN+rVV10": -2.61, "optB88-vdW": -2.12, "RPBE": -1.38, "range": "1.23 eV, 58% of their mean size (0.49 eV without RPBE)", "signs": "agree"}, "formation_energy_eV": {"reaction": "SiH4(g) + HI(g) → SiH3I* + H2(g)", "rev-vdW-DF2": -2.96, "r²SCAN+rVV10": -3.31, "optB88-vdW": -2.78, "RPBE": -2.0, "range": "1.31 eV, 47% of their mean size (0.53 eV without RPBE)", "signs": "agree"}, "desorption": {"about": "Whole, by detailed balance with an ideal gas, assuming that every collision sticks with no barrier, on 15 sites a nm². It may react sooner. The adsorbate's atoms vibrate harmonically on a rigid slab, with imaginary modes and those under 50 cm⁻¹ raised to that, which understates the entropy of what is loosely bound.", "°C": [200, 300, 400], "rev-vdW-DF2_zero_point_change_on_adsorbing_eV": -0.04, "free_energy_of_adsorption_at_10_Pa_eV": {"rev-vdW-DF2": [-1.07, -0.81, -0.56], "r²SCAN+rVV10": [-1.37, -1.12, -0.86], "optB88-vdW": [-0.88, -0.62, -0.36], "RPBE": [-0.15, 0.11, 0.37]}, "log10_rate_constant_per_s": {"rev-vdW-DF2": [-7.6, -3.4, -0.5], "r²SCAN+rVV10": [-10.8, -6.0, -2.7], "optB88-vdW": [-5.5, -1.7, 1.0], "RPBE": [2.2, 4.7, 6.5], "range": [13.0, 10.7, 9.2], "range_without_RPBE": [5.3, 4.3, 3.7]}}, "in_rev-vdW-DF2": {"bonded": "Si to 2 Ni; H to 1 Ni (×2); I to 2 Ni", "bonds_to_the_slab_Å": {"Si1–Ni(s)": [2.2, 2.25], "H2–Ni(s)": [1.56], "H3–Ni(s)": [1.57], "I5–Ni(s)": [2.6, 2.79]}, "own_bonds_Å": {"Si1–H2": 1.79, "Si1–H3": 1.75, "Si1–H4": 1.49, "Si1–I5": 2.66}, "bader_charge_e": 0.03, "bader_charges_e": {"Si1": 1.67, "H2": -0.33, "H3": -0.38, "H4": -0.63, "I5": -0.3}, "work_function_eV": {"clean": 4.95, "with_it": 4.6}, "d_band_centre_of_the_bonded_atoms_when_clean_eV": -1.48, "largest_move_of_a_slab_atom_Å": 0.43, "wavenumbers_cm-1": "41 72 98 201 223 326 388 392 552 637 800 929 1641 1646 2147", "poses_and_their_eV_above_it_on_the_structures_mesh": [["Si to 2 Ni; H to 1 Ni (×2); I to 2 Ni", 0.0], ["Si to 2 Ni; H to 1 Ni (×2); I to 1 Ni", 0.0], ["Si to 2 Ni; H to 1 Ni (×2); I to 1 Ni", 0.27], ["Si to 2 Ni; H to 1 Ni (×2)", 0.42]], "structure_Å": "Si1 0.00 0.00 1.64; H2 1.34 1.08 1.14; H3 -1.04 -1.41 1.60; H4 0.51 -0.18 3.03; I5 -1.85 1.86 2.07; Ni(s) 1.09 0.47 -0.27; Ni(s) -0.67 -1.40 0.08; Ni(s) -1.56 2.96 -0.47; Ni(s) -3.28 1.13 0.03"}, "run_times": ["a search for a fragment's poses with the learned potential PET-MAD (77 atoms): 259 s on 16 vCPUs (AMD EPYC).", "relaxations with a learned potential, and not DFT (77 atoms): 13 s on one shared H100.", "rev-vdW-DF2 relaxation of a slab, 6 runs (72 to 77 atoms): 23 to 84 s each on 16 vCPUs (AMD EPYC, Intel Xeon).", "rev-vdW-DF2 single point on a slab, with a search for lower electronic states, 4 runs (72 to 77 atoms): 21 to 298 s each on 16 vCPUs (AMD EPYC, Intel Xeon).", "r²SCAN+rVV10 single point on a slab, with a search for lower electronic states, 2 runs (72 to 77 atoms): 89 to 186 s each on 16 vCPUs (AMD EPYC, Intel Xeon).", "optB88-vdW single point on a slab, with a search for lower electronic states, 2 runs (72 to 77 atoms): 32 to 44 s each on 16 vCPUs (AMD EPYC).", "RPBE single point on a slab, with a search for lower electronic states, 2 runs (72 to 77 atoms): 26 to 34 s each on 16 vCPUs (AMD EPYC).", "rev-vdW-DF2 force constants of an adsorbate by finite differences in the DFT code (77 atoms): 426 s on 16 vCPUs (AMD EPYC)."]}